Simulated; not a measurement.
{"formula": "VB2", "space_group": "P6/mmm", "property": "a calculation that gave no result", "of": {"calculation": "a core-hole calculation", "settings": {"element": "V", "functional": "hse06"}}, "method": {"name": "a core-hole calculation in HSE06, for the crystal as relaxed in r²SCAN", "program": "dft"}, "structure": {"cell": {"a": 2.986, "c": 3.013}, "sites": [["V", "1a", 0, 0, 0], ["B", "2d", "1/3", "2/3", 0.5]], "relaxed_in": "r²SCAN", "starting_structure": "a measured one from the Crystallography Open Database"}, "ground_state": {"method": "r²SCAN", "program": "dft", "energy_above_hull_meV_per_atom": 0, "magnetic_order": "none"}, "notes_on_the_results": {"notes": ["The DFT code gave no binding energy, since with the hole the supercell's moments or occupations changed by more than it allows for a hole."]}, "run_times": {"this_calculation": ["HSE06 single point (3 atoms, 12×12×12 k-mesh): 33 s on 16 vCPUs (AMD EPYC).", "HSE06 ΔSCF core-level binding energy from a ground state and a spin-polarised core-hole run, with its final state rejected (81 atoms, 4×4×4 k-mesh): 1.8 h on 32 vCPUs (AMD EPYC).", "Together these used 59 vCPU-hours."]}}